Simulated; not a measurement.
{"formula": "BaZn2O3", "space_group": "Immm", "property": "surface energy and band edges", "of": {"face": "(0 0 1)", "terminations": ["Zn, with O at 0.27 Å beneath it as cut", "BaO, with Zn at 1.98 Å beneath it as cut"]}, "method": {"name": "r²SCAN on a slab, with HSE06 for the band edges that are marked so", "program": "dft", "known_error": "In our tests on ten faces, ionisation energies were on average 0.4 eV off in HSE06 and 0.8 in r²SCAN, and up to 1.1 and 1.7 too low (MgO), and seven faces' affinities 0.3 and 0.4 eV off on average, and up to 0.9 and 1.2; the surface energy is untested."}, "notes": ["The band edges are the crystal's own, and leave out the face's states in the gap, which either side may hold.", "The cut breaks 13.1 Ba–O (2.86 Å) and 6.6 Zn–O (1.98 Å) bonds per nm², for the two new faces together.", "The slab's two sides differ, so its energy and stress are their means, and any pair of numbers is in the order of the terminations.", "The slab is bare and stoichiometric. A learned potential (PET-OMat) chose its cut and starting positions, from which r²SCAN relaxed it, with its middle held. A reconstruction may have been missed.", "The remaining notes are on the crystal's structure and ground state.", "The gap of an oxide of Zn, Cd, In or tetravalent Sn in r²SCAN is often half the real one."], "caution": "Some of these results are doubtful; see the notes after them.", "structure": {"cell": {"a": 3.531, "b": 4.31, "c": 10.47}, "sites": [["Ba", "2a", 0, 0, 0], ["Zn", "4i", 0, 0, 0.3111], ["O", "2c", 0.5, 0.5, 0], ["O", "4j", 0.5, 0, 0.2146]], "relaxed_in": "r²SCAN", "starting_structure": "a calculated one from the Alexandria database", "slab": {"atoms": 24, "thickness_A": 20.9, "surface_cell": {"a": 3.53, "b": 4.31, "gamma": 90.0}}}, "values": {"mean_surface_energy_J_per_m2": 0.98, "ionisation_energy_eV": [4.82, 2.95], "electron_affinity_eV": [2.71, 0.85], "ionisation_energy_hse06_eV": [5.4, 3.69], "electron_affinity_hse06_eV": [2.25, 0.53], "empty_surface_states_below_conduction_bottom_eV": 0.3, "mean_tensile_surface_stress_averaged_over_directions_N_per_m": 1.8, "outer_atoms_move_out_from_slab_middle_A": [{"Zn": -0.16}, {"Ba": -0.07, "O": 0.01}]}, "ground_state": {"method": "r²SCAN", "program": "dft", "energy_above_hull_meV_per_atom": 23, "magnetic_order": "none"}, "notes_on_the_results": {"notes": ["The lowest of the face's empty states lies only 1.15 eV under the lower of the two vacuum levels. If it's on that side, it may reach well outside the face."]}, "run_times": {"this_property": ["The learned potential PET-OMat, first guess at the structure, which DFT may not use (6 atoms): 9 s on 4 vCPUs (Intel Xeon).", "The learned potential PET-OMat, screening and relaxations of candidate slabs, 3 runs (at most 128 atoms): from 34 s (1 face) to 6.6 min (13 faces) on 16 vCPUs (AMD EPYC), summing to 8.0 min.", "r²SCAN relaxation in a fixed cell, 3 runs (cell with vacuum): from 24 s (18 atoms, 20 k-points, 4 steps) to 56 s (48 atoms, 9 k-points, 5 steps) on 4 vCPUs, summing to 1.8 min.", "r²SCAN relaxation in a fixed cell, 3 runs (cell with vacuum): from 10 s (24 atoms, 20 k-points, 4 steps) to 33 s (72 atoms, 9 k-points, 4 steps) on 16 vCPUs (AMD EPYC), summing to 65 s.", "r²SCAN single point, 11 runs: from 5 s (6 atoms, 144 k-points) to 68 s (48 atoms, 12 k-points, cell with vacuum) on 4 vCPUs, summing to 4.7 min.", "r²SCAN single point, 2 runs (cell with vacuum): 14 s (48 atoms, 6 k-points) and 32 s (72 atoms, 12 k-points) on 16 vCPUs (AMD EPYC).", "r²SCAN single point with band energies, 3 runs (cell with vacuum): from 25 s (24 atoms, 30 k-points, bands at 44 k-points) to 78 s (72 atoms, 12 k-points, bands at 29 k-points) on 16 vCPUs (AMD EPYC), summing to 2.4 min.", "r²SCAN single point with band energies, 2 runs (6 atoms, bands at 1 k-point): 4 s (128 k-points) and 4 s (100 k-points) on 4 vCPUs (AMD EPYC).", "HSE06 single point (6 atoms, 128 k-points): 8 s on 16 vCPUs (Intel Xeon).", "HSE06 single point, 3 runs (cell with vacuum): from 42 s (18 atoms, 12 k-points) to 15 min (48 atoms, 6 k-points) on 16 vCPUs (AMD EPYC), summing to 20 min.", "Together these used 9.1 vCPU-hours.", "These runs were for 3 cuts of its faces together."]}}